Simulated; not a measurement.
{"formula": "LaCu", "space_group": "Pnma", "property": "electron–phonon coupling and superconductivity", "method": {"name": "Harmonic phonons and their coupling to the electrons by linear response in r²SCAN, without spin–orbit coupling, and then the isotropic Eliashberg equations, with an assumed μ* of 0.13, the conventional value (arXiv:cond-mat/9604124), which we take at the phonons' root mean square energy", "program": "dft", "known_error": "In our tests on 39 superconductors it gave 0.3 to 5.5 times the measured transition temperature, and typically 1.3 times, on 20 its λ was typically 1.5 times the value inferred from experiment, and a few metals that hardly superconduct, or don't, got transitions of up to 12 K."}, "notes": ["The mesh of phonons stands for a supercell 12 Å wide. The electrons' smearing of 0.4 eV, with which the phonons were calculated, can hide a weak charge-density wave. For the sums over the Fermi surface, the phonons and their coupling were interpolated onto a much denser mesh.", "With an eighth of the points on the mesh for the Fermi surface, λ comes out within 1%, and the transition within 0.1 K. The full mesh's density of states is within 3% of the converged one. The phonons' own mesh wasn't refined. At q = (0.5, 0, 0), q = (0.5, 0, 0.5), q = (0.5, 0.5, 0) and q = (0.5, 0.5, 0.5) in the reciprocal axes of the cell that is given, where a distortion would double the primitive cell, the phonons are merely interpolated, so an instability there could be missed.", "Our own script gets the gap at 0 K, which is Δ and not 2Δ, from the isotropic transition by Mitrović's fit, the coherence length from that gap, and the penetration depth from λ and the plasma energy, as means over directions for a crystal without defects."], "caution": "Some of these results are doubtful; see the notes after them.", "values": {"electron_phonon_coupling_lambda": 0.46, "lambda_by_the_element_that_moves": {"La": 0.3, "Cu": 0.15}, "three_lowest_branches_share_of_lambda_percent": 30, "most_strongly_coupled_share_of_the_zone_that_gives_half_of_lambda_percent": 37, "superconducting_temperature_K": 0.37, "superconducting_temperature_at_other_mu_star_K": {"0.10": 0.71, "0.16": 0.16}, "superconducting_temperature_anisotropic_K": 0.41, "superconducting_temperature_by_mcmillans_formula_K": 0.43, "superconducting_temperature_by_allen_and_dynes_formula_K": 0.44, "superconducting_gap_meV": 0.056, "london_penetration_depth_nm": 97, "coherence_length_nm": 830, "sommerfeld_coefficient_with_phonon_enhancement_mJ_per_K2_per_mol_of_formula_units": 3.7, "states_of_both_spins_at_fermi_level_per_eV_per_atom": 0.54, "plasma_energy_eV": 2.4, "root_mean_square_fermi_speed_1e6_m_per_s": 0.32, "coupling_weighted_logarithmic_mean_phonon_energy_meV": 8.1, "coupling_weighted_root_mean_square_phonon_energy_meV": 9.8, "lambda_times_mean_square_phonon_energy_meV2": 44, "phonon_energy_below_which_half_of_lambda_lies_meV": 8.3, "highest_phonon_energy_meV": 19}, "structure": {"cell": {"a": 7.668, "b": 4.617, "c": 5.555}, "sites": [["La", "4c", 0.1748, 0.25, 0.0933], ["Cu", "4c", 0.0319, 0.25, 0.5961]], "relaxed_in": "r²SCAN", "starting_structure": "a calculated one from the Materials Project"}, "ground_state": {"method": "r²SCAN", "program": "dft", "energy_above_hull_meV_per_atom": 0, "magnetic_order": "none"}, "notes_on_the_results": {"notes": ["The density of states is averaged over much less than 0.1 eV, and a mean over that range differs from it.", "The anisotropic transition temperature is from equations that let the gap vary over the Fermi surface, and follow the density of states away from the Fermi level. At a quarter of that temperature, the middle 90% of the states at the Fermi level have gaps of 0.045 to 0.082 meV, a spread of 65% of their mean. With a transition under 1 K, that spread is unsure, and isn't among the values."]}, "run_times": {"this_property": ["r²SCAN single point, 2 runs (8 atoms): 7 s (48 k-points) and 44 s (480 k-points) on 4 vCPUs (Intel Xeon).", "r²SCAN relaxation (8 atoms, 180 k-points, 6 steps): 14 s on 16 vCPUs (Intel Xeon).", "r²SCAN DFPT electron–phonon coupling with its ground state, Boltzmann resistivity and Eliashberg equations (8 atoms, 216 k-points, 8-point q-mesh, 4,096-point fine k- and q-mesh): 30 min on 60 vCPUs (Intel Xeon).", "Together these used 30 vCPU-hours."]}}